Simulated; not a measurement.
{"formula": "Y2ZnGa3", "space_group": "P3m1", "property": "optical response and colour of a metal", "method": {"name": "r²SCAN", "program": "our DFT code", "known_error": "In our tests on 21 metals, its reflectance near 633 nm missed the measured one by 4 percentage points in the median, but by 19 to 28 in copper, TiN and AuAl₂, and in an earlier test by 38 in VN."}, "notes": ["The spectrum is that of independent particles, without local fields or spin–orbit coupling. The free electrons' damping isn't calculated, but taken as 0.1 eV. The transitions between bands are smeared by 0.1 eV, and their lifetimes, which would smooth peaks and dips, are left out.", "A reflectance is a flat surface's at normal incidence, and the colour is that of its mirror reflection in daylight. They and ε are means over polarisations. The film is free-standing and has that mean ε, and the sunlight is AM1.5G. The sphere is far smaller than the wavelength, and a value for a range is a mean over photon energy. The dip is the lowest clear local minimum from 390 to 750 nm, and its place is only rough.", "The lowest plasmon is taken as the first energy at which ε₁ rises through zero with an ε₂ under 2, or under 5 if that zero is sharp. The strongest peak of energy loss can lie far higher. Over 8 eV ε₁ often grazes zero, so the plasmon can be many eV wide, and another zero could have counted. Its energy hasn't been tested against measurement."], "caution": "The crystal's structure or ground state is in some doubt; see the notes after the results.", "values": {"unscreened_plasma_energy_of_free_electrons_eV": 4.19, "least_unscreened_plasma_energy_over_polarisations_eV": 4.13, "polarisation_of_plasmon_and_onset": "none, as they are those of the mean ε", "lowest_plasmon_eV": 14.07, "interband_onset_eV": null, "reflectance_percent": {"450 nm": 49, "550 nm": 53, "633 nm": 52, "650 nm": 51}, "permittivity_at_633_nm": {"ε1": 6.6, "ε2": 21}, "dip_in_reflectance": {"wavelength_nm": 720, "reflectance_percent": 48}, "interband_ε2": {"0.5 eV": 52, "0.75 eV": 24, "1 eV": 26, "1.25 eV": 27, "1.5 eV": 19, "2 eV": 21, "3 eV": 14, "5 eV": 9.5}, "colour_CIELAB": {"L*": 77, "a*": -1, "b*": 3, "C*": 3}, "sunlight_absorbed_by_an_opaque_piece_percent": 45, "daylight_through_a_10_nm_film_percent": 23, "width_of_hyperbolic_range_eV": 0.0, "absorption_of_a_small_sphere_in_water_um2_per_um3": {"400 to 700 nm": 14, "700 to 1350 nm": 6.2}, "mean_interband_ε2_from_800_to_2500_nm": 27}, "structure": {"cell": {"a": 4.327, "c": 7.456}, "sites": [["Y", "1a", 0, 0, 0], ["Y", "1a", 0, 0, 0.4886], ["Zn", "1b", "1/3", "2/3", 0.2349], ["Ga", "1b", "1/3", "2/3", 0.7656], ["Ga", "1c", "2/3", "1/3", 0.2497], ["Ga", "1c", "2/3", "1/3", 0.7262]], "relaxed_in": "r²SCAN", "starting_structure": "a calculated one, made by putting other elements into a structure from the Materials Project or the Crystallography Open Database and relaxing it with the learned potential PET-OMat"}, "ground_state": {"method": "r²SCAN", "program": "our DFT code", "energy_above_hull_meV_per_atom": 35, "magnetic_order": "none"}, "repeats": [{"of": "a metal's optical spectrum", "report": ["Where the record gives no value, any figure that this repeat has for it isn't a value either.", "Optical spectrum by independent particles, in VASP with r²SCAN, on the structure that r²SCAN relaxed in our DFT code, without local fields or spin–orbit coupling. It takes from our DFT code what the highest bands add to ε₁. The free electrons' damping isn't calculated, but taken as 0.1 eV. VASP smears the transitions by 0.23 eV, against 0.1 in our DFT code, so more of the lowest ones' absorption can show at 0.5 eV.", "The free electrons' plasma energy is 4.16 eV. The mean ε₁ first rises through zero at 1.57 eV, but with an ε₂ of 18 that is too damped to count as a plasmon. The lowest zero that is sharp, or has little loss, is the plasmon at 14.05 eV.", "The transitions between bands give a mean ε₂ of 48 at 0.5 eV, 26 at 1 eV, 19 at 2 eV, 14 at 3 eV and 9.6 at 5 eV. It is already over 1 at 0.3 eV, the lowest energy that is looked at, so no onset is given. A clear window, in which it stays under 1 just above the plasmon, is looked for only where the plasmon lies under 5 eV.", "At 633 nm (1.96 eV) the mean ε is 4.3 + 19i, which carries no surface plasmon at this wavelength, so that the quality −ε₁/ε₂ counts as 0, and a flat surface reflects 51%, as a mean over polarisations. By axis, ε is 7.7 + 21i across c and −2.5 + 16i along c. By axis it reflects 50% across c and 53% along c, a contrast of 3 points.", "It reflects 49% at 450 nm, 52% at 550 nm and 51% at 650 nm. In daylight that is a lightness L* of 77, with a* = −2 (red is positive and green negative) and b* = 2 (yellow is positive and blue negative), for a chroma of 3.", "An opaque piece absorbs 45% of sunlight (AM1.5G), and a free film 10 nm thick, with its ε averaged over directions, would pass 23% of daylight.", "A sphere of it in water, far smaller than the wavelength, has a cross-section for absorption, in μm² for each μm³, of 15 from 400 to 700 nm and 6.0 from 700 to 1350 nm, as means over photon energy. It has no strong, clear peak between 0.5 and 5 eV, but rises to 57 by 5 eV. The sphere's plasmon needs ε₁ near −3.5 and a small ε₂.", "From 800 to 2500 nm the transitions between bands give a mean ε₂ of 29. Within that range their ε₂ is 48 at 0.5 eV, 32 at 0.75 eV, 26 at 1 eV, 25 at 1.25 eV and 19 at 1.5 eV.", "From 1.06 eV to 4.12 eV, ε₁ is negative for one polarisation and positive for another. But to count as hyperbolic it has to be larger in size than ε₂ in both, and no such range is 0.05 eV wide. Within that stretch it comes nearest at 1.70 eV, where ε is 8.1 + 17i across c and −8.8 + 18i along c.", "These values are from the mean of the spectra on several k-meshes, whose plasma energies are 4.0, 4.2 and 4.2 eV."]}], "notes_on_the_results": {"notes": ["The free electrons' plasma energy is 4.19 eV (4.2 across c and 4.1 along c). The mean ε₁ first rises through zero at 1.12 eV, but with an ε₂ of 28 that is too damped to count as a plasmon. The lowest zero that is sharp, or has little loss, is the plasmon at 14.07 eV.", "Up to 8 eV, the mean ε₂ of the transitions between bands has a local peak of 21 at 2.1 eV. It is already over 1 at 0.3 eV, the lowest energy that is looked at, so no onset is given. A clear window, in which it stays under 1 just above the plasmon, is looked for only where the plasmon lies under 5 eV.", "At 633 nm, by axis, ε is 11 + 25i across c and −1.9 + 14i along c.", "The absorption of a small sphere of it in water has no strong, clear peak between 0.5 and 5 eV, but rises to 58 μm² per μm³ by 5 eV. The sphere's plasmon needs ε₁ near −3.5 and a small ε₂.", "From 2.24 eV to 4.15 eV, ε₁ is negative for one polarisation and positive for another, and that is the widest of several such stretches. But to count as hyperbolic it has to be larger in size than ε₂ in both, and no such range is 0.05 eV wide. Within that stretch it comes nearest at 3.24 eV, where ε is 3.4 + 14i across c and −4.6 + 10i along c.", "The remaining notes are on the crystal's structure and ground state.", "Another structure of this formula, one from Alexandria in space group Imm2, lies 7 meV per atom below the crystal."]}, "run_times": {"this_property": ["Our DFT code, r²SCAN single point with independent-particle optics (6 atoms, 576 k-points, 84 bands, k·p interpolation between the k-points): 61 s on 4 vCPUs (AMD EPYC)."]}}